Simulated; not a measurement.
{"formula": "Ba3B2N4", "space_group": "Immm", "property": "effective masses", "method": {"name": "r²SCAN without spin–orbit coupling or phonons, as the bare bands' conductivity masses, averaged over each edge's carriers at 300 K", "program": "The DFT code and BoltzTraP2 26.3.1", "known_error": "In our tests against HSE06 with spin–orbit coupling, r²SCAN's mean masses were 8% off for the electrons of 12 semiconductors and 13% off for the holes of nine, which were mostly too light."}, "notes": ["A carrier's mass is the harmonic mean over directions.", "The distance to the next band is the least at one k-point, among the states within 0.1 eV of the edge.", "Coordinates of k are in the reciprocal axes of the conventional cell.", "The remaining notes are on the crystal's structure and ground state.", "The gap in r²SCAN is typically 20 to 30% too narrow, by our tests."], "values": {"electron_mass_mₑ": 1.1, "electron_masses_by_direction_mₑ": {"along b": 0.88, "along a": 0.95, "along c": 2.0}, "electron_density_of_states_mass_mₑ": 1.9, "effective_density_of_conduction_states_at_300_K_per_cm3": 6.7e+19, "conduction_bottom_at": "near k = (0.43, 0, 1)", "distance_to_the_next_conduction_band_eV": 1.52, "hole_mass_mₑ": 1.1, "hole_masses_by_direction_mₑ": {"along b": 0.74, "along c": 1.5, "along a": 1.5}, "hole_density_of_states_mass_mₑ": 1.8, "effective_density_of_valence_states_at_300_K_per_cm3": 6e+19, "valence_top_at": "near k = (0.21, 0, 1)", "distance_to_the_next_valence_band_eV": 0.59}, "structure": {"cell": {"a": 4.065, "b": 7.261, "c": 11.56}, "sites": [["Ba", "2a", 0, 0, 0], ["Ba", "4j", 0.5, 0, 0.3015], ["B", "4h", 0, 0.2242, 0.5], ["N", "8l", 0, 0.2467, 0.3849]], "relaxed_in": "r²SCAN", "starting_structure": "a calculated one from the Alexandria database"}, "ground_state": {"method": "r²SCAN", "program": "dft", "energy_above_hull_meV_per_atom": 28, "magnetic_order": "none"}, "notes_on_the_results": {"notes": ["The remaining notes are on the crystal's structure and ground state.", "The crystal lies 28 meV per atom above another structure of this formula, a measured one (COD 1510704) in space group P2_12_12_1."]}, "run_times": {"this_property": ["r²SCAN single point with band energies, 2 runs (9 atoms, 48 k-points): 6 s (bands at 2 k-points) and 10 s (bands at 58 k-points) on 4 vCPUs (AMD EPYC).", "r²SCAN single point with band energies, 4 runs (9 atoms, 48 k-points): from 5 s (bands at 242 k-points) to 8 s (bands at 320 k-points) on 16 vCPUs (AMD EPYC), summing to 26 s.", "BoltzTraP2, band interpolation and Boltzmann transport (9 atoms, 3 bands, 514 irreducible k-points): 5 s on 4 vCPUs (AMD EPYC).", "Together these used 8.3 vCPU-minutes."]}}